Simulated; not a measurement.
{"material": "amorphous Ta₆₉Si₃₁ oxide", "nominal_atomic_percent": {"O": 70.1, "Si": 9.27, "Ta": 20.63}, "how_its_cells_were_made": "The learned potential PET-MAD-S 1.6 cooled 6 melts of about 97 atoms (starting temperature 4200 to 4500 K) at 92 to 99 K/ps, with its pressure corrected to DFT's, to 45% of their starting temperature, and then to 300 K in a few ps. VASP, in r²SCAN+rVV10 without spin, then relaxed each glass's atoms and volume at 0 K. Springs kept the hot anions from pairing. So fast a quench leaves more disorder than a real glass has, and the composition may really crystallise or unmix.", "cell": "Number 5 of 6. One cell's values scatter about the glass's.", "atoms_in_the_cell": {"O": 68, "Si": 9, "Ta": 20}, "structure": {"method": "A learned potential's quench, last relaxed in r²SCAN+rVV10 by our DFT code.", "cubic_cell_side_angstrom": 10.993, "positions_angstrom": {"O": [[3.98, 9.57, 0.38], [5.19, 2.94, 10.7], [8.5, 4.25, 0.65], [5.3, 1.91, 8.23], [10.6, 3.33, 7.89], [7.03, 9.94, 0.47], [2.05, 6.35, 3.36], [8.62, 8.15, 5.14], [6.51, 10.65, 8.79], [4.83, 5.7, 4.12], [8.95, 1.35, 1.69], [3.06, 3.0, 9.22], [4.24, 8.0, 2.51], [2.73, 5.59, 5.54], [8.84, 5.99, 7.92], [6.84, 7.6, 1.82], [9.42, 7.19, 1.92], [4.42, 10.19, 6.07], [4.37, 3.4, 5.2], [6.77, 6.24, 6.3], [4.53, 3.43, 2.61], [0.55, 1.77, 9.89], [7.08, 10.21, 6.28], [4.17, 5.59, 7.41], [1.14, 1.17, 5.37], [3.03, 0.98, 7.08], [1.7, 5.3, 8.29], [5.61, 10.14, 2.85], [8.24, 1.47, 7.67], [2.07, 3.32, 4.09], [9.74, 9.12, 9.91], [10.67, 8.19, 7.46], [2.23, 3.43, 6.88], [7.52, 3.84, 7.34], [3.91, 5.49, 10.33], [5.61, 7.89, 10.45], [0.52, 8.59, 3.24], [4.01, 1.03, 4.27], [10.75, 10.66, 0.91], [6.43, 1.71, 5.52], [10.75, 0.59, 3.35], [8.44, 6.83, 10.48], [1.88, 9.56, 6.8], [2.96, 7.44, 9.19], [0.19, 6.8, 9.82], [10.9, 10.74, 8.08], [5.3, 7.87, 7.44], [1.68, 10.21, 10.15], [10.32, 6.32, 4.17], [7.96, 8.51, 8.21], [3.78, 9.93, 8.63], [9.27, 4.34, 5.47], [1.16, 4.45, 10.55], [10.12, 3.65, 3.14], [8.19, 5.14, 3.05], [5.84, 8.19, 4.93], [2.99, 4.97, 1.63], [6.14, 5.31, 1.11], [1.93, 7.49, 0.82], [8.94, 0.47, 9.98], [6.35, 5.68, 8.87], [9.59, 1.63, 5.49], [6.99, 2.67, 3.01], [9.02, 9.76, 2.79], [3.81, 0.85, 10.31], [10.57, 10.09, 5.56], [2.75, 9.8, 3.4], [3.43, 7.98, 5.06]], "Si": [[4.38, 2.12, 9.54], [9.81, 0.04, 2.16], [9.54, 4.95, 4.01], [7.33, 5.41, 7.61], [2.68, 5.0, 7.04], [10.7, 0.6, 4.93], [3.23, 10.36, 7.18], [3.3, 10.32, 10.13], [0.27, 9.61, 6.98]], "Ta": [[1.23, 3.36, 9.07], [5.4, 2.33, 4.07], [9.17, 2.98, 6.79], [6.59, 0.84, 7.26], [2.72, 2.1, 5.51], [9.76, 8.09, 3.51], [10.91, 10.96, 10.01], [4.64, 4.37, 0.8], [7.97, 6.19, 1.16], [4.39, 9.58, 4.23], [2.27, 8.0, 2.61], [4.89, 6.93, 9.07], [7.89, 9.95, 9.83], [5.58, 8.91, 1.31], [3.17, 4.77, 3.59], [4.62, 6.7, 5.7], [9.65, 7.4, 8.92], [7.22, 8.36, 6.33], [8.58, 3.15, 2.13], [1.95, 6.32, 10.3]]}}, "density": {"method": "The volume that VASP's r²SCAN+rVV10 gave after the learned potential's quench.", "known_error": "It was 4% from the measured density (root mean square) in 45 oxide glasses and dense films.", "g_per_cm3": 6.2}, "thermal_conductivity": {"method": "Calculated by the harmonic theory of Allen and Feldman, in r²SCAN+rVV10 without spin, by our plane-wave PAW DFT code. That relaxed the cell's atoms again at its volume, to 0.003 eV/Å, and found its force constants by perturbation theory, at 500 eV and Γ. They were interpolated to 4×4×4 wavevectors, with the long-ranged forces of the Born charges. A mode's diffusivity sums its couplings to the others by the heat flux, and we gave that sum's delta function a Gaussian's standard deviation of 1.3 meV, which is four spacings of the lower half of the modes. The modes have Bose–Einstein statistics, and the structure is frozen at every temperature. Anharmonicity, the long free paths of sound waves, any electrons' heat and a film's interfaces are left out.", "known_error": "It usually reads low, and it failed its check on films. For about 55 bulk oxide glasses at room temperature, it gave a median 0.8 of the measured value, and 0.65 to 1.1 for eight in ten. About a quarter of those were measured as diffusivities, which we multiplied by our own heat capacities. For 19 oxide and nitride films the median was 0.8 too, but that range was 0.5 to 1.6, and it predicted the changes between one laboratory's films no better than assuming none. In–Zn and In–Ga–Zn oxides read 0.45 to 0.75, and no oxide of Hf or Zr could be checked. Other temperatures are nearly unchecked, and the cold values can be much lower still, as Si₃N₄'s was at 100 K.", "cautions": ["Some of these results are doubtful; see the notes after them."], "at_300_k_w_per_m_k": 0.624, "along_x_y_and_z_at_300_k_w_per_m_k": [0.632, 0.601, 0.64], "by_temperature_w_per_m_k": {"100 K": 0.328, "150 K": 0.438, "200 K": 0.518, "250 K": 0.578, "300 K": 0.624, "400 K": 0.689, "500 K": 0.729, "600 K": 0.755}, "notes_on_the_results": {"cautions": ["In this cell, some interpolated modes away from Γ are imaginary, and are left out."]}}, "dielectric_response": {"method": "Perturbation theory in r²SCAN+rVV10 by our DFT code, on a shifted 2×2×2 mesh, with the ions' part from the harmonic modes at Γ. One soft mode can dominate that part in a cell.", "known_error": "These weren't themselves checked against measurements. In 356 oxide cells both constants were a median 2% above those of a method in VASP, whose static constant erred by about 25% against measured oxides. That one was 1.6 to 1.8 times too high for five of nine films with much La or Zr, and only 0.4 to 0.6 of the four highest measured constants, those of Nb₂O₅, SrTa₂O₆, LaLuO₃ and a bismuth borate.", "electronic_dielectric_constant": 3.69, "static_dielectric_constant": 14.3, "mean_born_charges_e": {"O": -2.25, "Si": 3.79, "Ta": 5.93}}, "run_times": ["r²SCAN+rVV10 relaxation, perturbation theory with a field and Allen–Feldman sums in our DFT code (97 atoms): 494 s on 16 vCPUs (AMD EPYC)."]}